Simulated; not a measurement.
{"formula": "Fe3SnN", "space_group": "Pm-3m", "property": "plasma frequency and Fermi velocity", "method": {"name": "r²SCAN", "program": "The DFT code and BoltzTraP2 26.3.1", "known_error": "In our tests on 28 metals, its plasma frequencies missed the measured ones by 13% in the median and were mostly too high, most of all in the magnets Fe and FeSn, at 1.7 and 2.6 times the measured."}, "notes": ["BoltzTraP2 interpolated the bands from 330 irreducible k-points. The sums over the Fermi surface are at 300 K, without spin–orbit coupling. The plasma frequency is Drude's, unscreened. All electrons are taken to have one mean free path λ, which isn't calculated. Correlations that make electrons heavier are left out.", "These are the figures of the magnetic order that is given, and can change much with that order.", "The remaining notes are on the crystal's structure and ground state.", "r²SCAN can give a metal moments that are too large, or that the real one lacks, and can choose the wrong order."], "structure": {"cell": {"a": 3.914}, "sites": [["Fe", "3c", 0, 0.5, 0.5], ["Sn", "1a", 0, 0, 0], ["N", "1b", 0.5, 0.5, 0.5]], "relaxed_in": "r²SCAN", "starting_structure": "a calculated one from the Open Quantum Materials Database"}, "values": {"plasma_frequency_eV": 3.52, "rms_fermi_velocity_1e5_m_per_s": 3.17, "resistivity_times_mean_free_path_1e-16_ohm_m2": 13.5, "spin_polarisation_of_current_percent": 7}, "ground_state": {"method": "r²SCAN", "program": "dft", "energy_above_hull_meV_per_atom": 152, "magnetic_order": "ferromagnetic"}, "notes_on_the_results": {"notes": ["The mean plasma frequency is 2.58 eV for the majority spin and 2.39 eV for the minority spin, which add in squares. In these sums the two spins have 0.18 and 0.39 states per eV and atom, with root-mean-square velocities of 4.12 and 2.61 × 10⁵ m/s. With one relaxation time, the current's spin polarisation is 7%, in favour of the majority spin."]}, "run_times": {"this_property": ["r²SCAN single point with band energies, 2 runs (5 atoms, 2,048 k-points, spin-polarised): 14 s (bands at 60 k-points) and 16 s (bands at 140 k-points) on 4 vCPUs (AMD EPYC).", "r²SCAN single point with band energies, 3 runs (5 atoms, 2,048 k-points, spin-polarised): from 11 s to 11 s (both of those: bands at 320 k-points) on 16 vCPUs (AMD EPYC), summing to 33 s.", "BoltzTraP2, band interpolation and Boltzmann transport, 3 runs (5 atoms): from 8 s (8 bands, 60 irreducible k-points) to 11 s (10 bands, 330 irreducible k-points) on 4 vCPUs (AMD EPYC), summing to 29 s.", "Together these used 13 vCPU-minutes."]}}